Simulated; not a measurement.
{"formula": "Ac2MgMnO6", "space_group": "Fm-3m", "property": "orbital make-up of the electronic states", "method": {"name": "r²SCAN+U (U = 1.7 eV on Mn), with Löwdin's projections of the states", "program": "our DFT code", "known_error": "In our tests on eleven compounds of Cr to Ni, VASP's U, which acts on other orbitals than our DFT code's, gave the d states 1 to 9 points more of the valence edge, in one made the lowest empty state another band's, and moved the d states' centre up by up to 0.4 eV and the anion's p down by up to 0.6 in the five where those were compared, while another choice of orbitals often changes a share by 10 to 60% of itself."}, "notes": ["Our DFT code projects the states on free atoms' orbitals, made orthogonal by Löwdin's method, and our own script averages over energy, so counts and shares are approximate.", "A shell's centre is the mean energy of the middle 80% of its filled states, over all its element's atoms, and its marks are the means around their 10% and 90% points. Its count includes its share of the bonds, so a formally empty shell has one too.", "What a shell has below the lowest energy that is counted, as in the 2s bands of N, O and F, is left out, so its count can be short.", "Energies are from the valence-band top, and states are counted down to −12 eV. A shell may have gaps between its marks, so its centre is a mean and needn't be a level. Weight in a distant band can pull a mark far out, and the centre too.", "The U lowers the filled states of the shell that it acts on and raises the empty ones, so these figures depend on its size.", "The shares of the highest filled and the lowest empty state are means over any states that are degenerate with them. Those within 0.3 eV can differ, since a flatter band nearby can outweigh that state.", "The rest of the states lies in shells that aren't named, such as most elements' outer s, or in no orbital, as between the atoms. Most metals' empty p shells aren't projected on, so their neighbours' counts and shares take in part of that weight.", "The d shell of Ac is wide enough to take in part of the neighbours' states, so its weight in the filled states can be too high.", "The f shell of Ac is empty in the free atom, so its count is mixed in from other states, and its weight in the filled states depends much on the projection.", "The values leave out spin–orbit coupling.", "The remaining notes are on the crystal's structure and ground state.", "In our tests on oxides, the gap in r²SCAN with a U missed measured ones by 0.5 eV on average, and was about as often too wide as too narrow.", "With spin–orbit coupling a gap in r²SCAN+U is usually too narrow, so it needn't be nearer the real one than the gap without.", "r²SCAN+U can choose the wrong magnetic order, or give one to a crystal that really has none."], "values": {"filled_shells": {"Mn 3d": {"electrons_per_atom": 4.8, "centre_eV": -3.53, "lower_mark_eV": -4.9, "upper_mark_eV": -0.7}, "Ac 6d": {"electrons_per_atom": 1.1, "centre_eV": -2.36, "lower_mark_eV": -4.4, "upper_mark_eV": -0.7}, "Ac 5f": {"electrons_per_atom": 0.4, "centre_eV": -2.0, "lower_mark_eV": -4.5, "upper_mark_eV": -0.4}, "O 2p": {"electrons_per_atom": 4.9, "centre_eV": -1.92, "lower_mark_eV": -4.2, "upper_mark_eV": -0.3}}, "shares_within_0.3_eV_of_the_valence_band_top_percent": {"O 2p": 91, "Mn 3d": 4, "Ac 5f": 2, "Ac 6d": 1, "the rest": 2}, "shares_within_0.3_eV_of_the_conduction_band_bottom_percent": {"Mn 3d": 55, "O 2p": 31, "Ac 5f": 1, "Ac 6d": 1, "the rest": 11}, "shares_of_the_highest_filled_state_percent": {"O 2p": 96, "Ac 5f": 1, "the rest": 3}, "shares_of_the_lowest_empty_state_percent": {"Mn 3d": 57, "O 2p": 26, "Ac 5f": 2, "Ac 6d": 1, "the rest": 14}}, "structure": {"cell": {"a": 7.863}, "sites": [["Mg", "4a", 0, 0, 0], ["Mn", "4b", 0.5, 0.5, 0.5], ["Ac", "8c", 0.25, 0.25, 0.25], ["O", "24e", 0.2586, 0, 0]], "relaxed_in": "r²SCAN+U (U = 1.7 eV on Mn)", "starting_structure": "a calculated one from the Alexandria database"}, "ground_state": {"method": "r²SCAN+U", "program": "our DFT code", "energy_above_hull_meV_per_atom": 0, "magnetic_order": "antiferromagnetic"}, "run_times": {"this_property": ["Our DFT code, r²SCAN+U single point with density of states (20 atoms, 100 k-points, 700-point k-mesh for the density of states, spin-polarised): 43 s on 16 vCPUs (Intel Xeon)."]}}